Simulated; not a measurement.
{"formula": "Mg3CrRh4", "space_group": "P4/mmm", "property": "magnetic ground state among collinear orders", "method": {"name": "r²SCAN", "program": "dft", "known_error": "On metals of V to Ni other than oxides and halides in our tests, it told rightly whether a magnet has a net moment or is an antiferromagnet in 82 of 96, made strong magnets' net moments 14% too large on average, and gave moments to 13 of 22 that have no magnetic order. Its competing phases and elements may have used any of our builds. Put on one zero, their energies agreed within 0.13 meV per atom in nine of ten, but about one magnetic run in fifty ended in another state."}, "notes": ["The moments are spins alone, and a site's is that within a sphere whose radius is about 0.4 of its atom's shortest bond.", "r²SCAN puts the magnetic metals Cr, Fe and Co too low in energy beside many of their compounds, so one that has been made can seem unstable, most of all where that element is among its competing phases.", "Plain r²SCAN's moments in the antiferromagnetic metals that we tested were about right where the measured ones are large, but 1 to 2 μB too high where those are about 2 μB or less. Plain r²SCAN also gives moments, small or large, to many metals that have no magnetic order."], "caution": "Some of these results are doubtful; see the notes after them.", "values": {"magnetic_order": "antiferromagnetic", "kind_of_order_is_decided_in_this_method": true, "net_moment_μB_per_formula_unit": 0.0, "site_moments_μB": {"Cr": [2.67, -2.67]}, "list_of_orders": [{"order": "the ground state's order (spins opposed in half of the Cr–Cr pairs at 3.05 Å, all at 4.32 Å and none at 12.39 Å)", "energy_meV_per_magnetic_atom": -74}, {"order": "spins opposed in half of the Cr–Cr pairs at 3.05 Å, all at 4.32 Å and all at 12.39 Å", "energy_meV_per_magnetic_atom": -61}, {"order": "spins opposed in all of the Cr–Cr pairs at 3.05 Å, none at 4.32 Å and none at 12.39 Å", "energy_meV_per_magnetic_atom": -58}, {"order": "spins opposed in all of the Cr–Cr pairs at 3.05 Å, none at 4.32 Å and all at 12.39 Å", "energy_meV_per_magnetic_atom": -53}, {"order": "parallel spins", "energy_meV_per_magnetic_atom": 0}]}, "structure": {"cell": {"a": 3.058, "c": 12.35}, "sites": [["Mg", "1a", 0, 0, 0], ["Mg", "2g", 0, 0, 0.2498], ["Cr", "1b", 0, 0, 0.5], ["Rh", "2h", 0.5, 0.5, 0.1264], ["Rh", "2h", 0.5, 0.5, 0.3836]], "relaxed_in": "r²SCAN", "starting_structure": "a calculated one from the Alexandria database"}, "ground_state": {"method": "r²SCAN", "program": "dft", "energy_above_hull_meV_per_atom": 19}, "notes_on_the_results": {"notes": ["By their coarse meshes of k-points, the list's energies can be several meV off.", "The crystal lies 19 meV per atom above another structure of this formula, one from our own calculations in space group P4/mmm too but with its atoms arranged differently.", "Spins are opposed in half of the Cr–Cr pairs at 3.06 Å and in all at 4.32 Å. The spins form alternating (100) layers, 3.1 Å apart.", "This is the lowest state found from eight collinear starts. The list's distances and energies, per Cr, are from rougher runs with fewer k-points, on the structure relaxed from parallel spins. With the two compared states relaxed and with the full k-points, this state lies 84 meV per Cr below parallel spins. The list leaves out further states, from −22 up."]}}